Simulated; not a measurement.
{"what": "the O 1s and In 3d XPS lines at a defect", "defect": "a vacancy of O", "passivant": "H", "place": "1.2 Å into the amorphous InGaZnO₄ from interface 2, amorphous InGaZnO₄ over amorphous SiO₂", "stack": "amorphous SiO₂ on amorphous InGaZnO₄", "series": ["XPS lines: H at the O vacancy of amorphous InGaZnO₄ in a stack of amorphous SiO₂ on amorphous InGaZnO₄, by its depth at interface 2, amorphous InGaZnO₄ over amorphous SiO₂"], "model": "The clean cell has 245 atoms and is 11.0 × 11.0 Å in the plane. It repeats 14 Å of amorphous InGaZnO₄ and 12 Å of amorphous SiO₂, with no vacuum. The periodic stack has 14 Å of amorphous InGaZnO₄ and 12 Å of amorphous SiO₂, with two abrupt interfaces and no hydrogen. Both glasses were melted and quenched together, with walls to keep their cations from mixing, on the learned potential NEP89, and then annealed on the learned potential PET-MAD, while a restraint kept the layers from polarising along the normal. This one was chosen from 8 that r²SCAN relaxed, by their energies, gaps, built-in fields and odd coordinations. r²SCAN aged it by keeping whichever of 644 local disturbances lowered it, and relaxed its atoms and its period at a fixed area. The disorder of so small a cell leaves a built-in field of about 0.6 V/nm in the amorphous SiO₂, in r²SCAN. It is one model of many possible local structures.", "method": "XPS binding energies by ΔSCF in VASP 6.6.1, with plane waves to 420 eV and PAW potentials, in the screened hybrid HSE06, the meta-GGA r²SCAN and the GGA PBEsol, each self-consistent. A binding energy is the total energy with one core electron taken from one atom, less the ground state's, with the atoms held. The valence electrons relax about the hole. The hole is spherical and has no spin, and the other core electrons are frozen, so there are no multiplets, spin–orbit splittings, satellites or widths. The structures were relaxed beforehand in our DFT code's HSE06. The runs have the one k-point (¼, ¼, ¼). The electron leaves the cell, and the hole's periodic images are removed by this study's own solution of Komsa and Pasquarello's model, with the layers' calculated optical permittivities. That leaves a lone hole at its nearest interface, with the thick layer on each side going on for ever, and with any layer of under 8.5 Å between them as it is. No layer has free carriers. The defect has the lowest form that a search found near its site, from starts that were built by rule or proposed by learned potentials. It's named as it was built, and its bonds show what it became. Only a few of the added and near atoms have a hole. Most near ones were picked for a bond to an added atom or for the largest change of their potential in our DFT code, so they aren't typical. Each charge has the spin that a search for lower electronic states found in our DFT code, and keeps it with the hole. Of the charges that stayed at the defect, those given are up to three that HSE06 has lowest as the Fermi level crosses the upper half of the gap of amorphous InGaZnO₄, with the one at its top, and the neutral one of a bare O vacancy. None under −4 was tried, and those over +4 only for some impurities and added protons. The defect's own images are removed by that model too, with static permittivities, and its cell is lined up with the clean stack at the far atoms. The PAW files are Ga_d, H, In_d, O, Si_GW and Zn. VASP's warning from BRMIX comes once, as a charged cell's run starts from neutral atoms' densities, and is harmless there. Where mixing didn't settle, a run went on by direct minimisation, and any error from FEXCP is that first try's.", "known_errors": "Against measurements, this study's HSE06 values (r²SCAN's at metals) were off on average by 0.32 eV (28.4%) in 55 shifts of atoms at interfaces or defects (with the right sign in 50 of the 51 of 0.3 eV or more), 0.33 eV (12.1%) in 16 shifts between layers (with the right sign in 16 of the 16 of 0.3 eV or more) and 0.42 eV (42% of a typical shift of 1 eV) in 38 lines counted from another element's or from a metal's Fermi level. Our marks are 25% with nine right signs in ten for each of the first two groups, and 0.5 eV for the third. By those, the first misses. Without GeO₂'s values, whose miss led us to change Ge's PAW file, the first group was 0.29 eV (26.6%) off, and the first misses. 49 more measured values have no calculated one. A measured peak's assignment to a bonding is itself often inferred, and some were measured on another shell, as Ga's and Ge's 3d. Of the shifts in the first two groups, O's 12 were 0.50 eV (32.1%) off; In's 2 were 0.20 eV (41%) off, too small. As a test of the frozen core, HSE06's shifts between gas molecules were set against all-electron ΔSCF in PySCF: O 1s was, on average over 15 shifts, 0.02 eV (1%) off; In 3d was, in one shift, within 0.01 eV (1%). In r²SCAN, a cell of twice the area moved six shifts in three clean stacks by up to 0.04 eV (4% of a shift of 1 eV), and a 4 × 4 mesh of k-points by up to 0.01. A shift between two layers includes this model's interface dipole. Its error can only be judged from the band offsets, which have the functional's own error too. In our DFT code's HSE06 its barrier for holes from amorphous InGaZnO₄ into amorphous SiO₂, as a mean over its interfaces, is 0.81 eV (51%) under one laboratory's measurement. Over this study's defects the size checks average 0.02, 0.03 and 0.07 eV at charges 0, ±1 and ±2 (about 9, 3 and 6% of the initial-state changes), though far-reaching forms have none. At ±3 and ±4, where few have one, the correction for the defect's images averages 0.4 eV (25%). No higher charge has one, so those are the least sure. ", "notes": ["With the defect in charge +3, the defect has rebonded, and left the site at which it was built; the passivant has left the vacancy's neighbours, and bonds only to O201; the vacancy has moved or spread from the site that is named; H246 lies 3.4 Å from the site of O92, on which it was put; O88 has moved onto the site of O92; 17 bonds beyond the defect's own atoms have formed or broken, so the changes include a rearrangement of the stack.", "A hole and its periodic images can pull an empty level under the filled ones, and the lowest state then has electrons in that level, which sudden photoemission need not put there. Where that happened or was likely, or the run didn't settle, the value is instead that of the state which direct minimisation reaches from the ground state's orbitals, with no empty bands, of which VASP warns. That is so in r²SCAN and PBEsol for In34 in charge +3."], "conventions": "A shift is positive where the binding energy is higher, and counts from a layer's mean line in the clean stack: O 1s and In 3d from that of the amorphous InGaZnO₄. A mean line is that of the layer's regular inner atoms, with their mean initial state and the mean screening of up to three of them. A shift's initial-state part is that of the core's Kohn–Sham level in the ground state, and its final-state part is the rest, which comes from how the hole is screened. Each binding energy is calculated as a difference from the same line in a gas, and put on an absolute scale by the measured O 1s at 539.9 eV in H₂O (as given in Huang, J. Chem. Theory Comput., 20, 7990, 2024). A shift uses no measured value. The valence edge of amorphous InGaZnO₄ is its bulk's, at the layer's middle in the clean stack, in each functional's own bands, and a crystal's includes spin–orbit coupling. Its distance from this cell's last filled level is our DFT code's, with r²SCAN's for PBEsol. A measurement from the Fermi level is higher by that level's height over the edge. An IAO charge is an atom's charge in our DFT code's intrinsic atomic orbitals, in HSE06, without the hole. Atoms keep their numbers in the clean stack. A depth counts from the plane that divides two layers, which an interface's own atoms can lie on either side of. Interface 1 is amorphous InGaZnO₄ under amorphous SiO₂. Interface 2 is amorphous InGaZnO₄ over amorphous SiO₂. Added atoms follow the last. A change is an atom's binding energy with the defect, less its own in the clean stack. Places in Å count from the defect's centre, with z across the layers. In the model of the images the defect is three Gaussian charges of either sign, at that centre and 4 Å above and below it, which add up to its own and are fitted to the far atoms' levels.", "mean_lines_of_the_clean_stack": [{"line": "In 3d", "layer": "amorphous InGaZnO₄", "inner_atoms": 8, "of_which_a_hole_counts_in_the_mean": 3, "shift_eV": "the zero", "In 3d binding energy from the valence edge of amorphous InGaZnO₄, less that of gaseous InCl₃ from the vacuum, eV": {"HSE06": -11.27, "r²SCAN": -10.46, "PBEsol": -10.17}, "standard_deviation_of_their_initial_state_shifts_in_PBEsol_eV": 0.14, "slope_of_the_layer's_initial_state_shifts_along_z_in_PBEsol_eV_per_nm": -0.1, "part of the line that is screening by the other layers, in the continuum model, eV": 0.06}, {"line": "O 1s", "layer": "amorphous InGaZnO₄", "inner_atoms": 48, "of_which_a_hole_counts_in_the_mean": 3, "shift_eV": "the zero", "O 1s binding energy from the valence edge of amorphous InGaZnO₄, eV": {"HSE06": 527.8, "r²SCAN": 528.65, "PBEsol": 529.04}, "standard_deviation_of_their_initial_state_shifts_in_PBEsol_eV": 0.29, "slope_of_the_layer's_initial_state_shifts_along_z_in_PBEsol_eV_per_nm": -0.1, "part of the line that is screening by the other layers, in the continuum model, eV": 0.04}, {"line": "O 1s", "layer": "amorphous SiO₂", "inner_atoms": 37, "of_which_a_hole_counts_in_the_mean": 3, "shift_eV": {"HSE06": 1.6, "r²SCAN": 1.64, "PBEsol": 1.53}, "O 1s binding energy from the valence edge of amorphous InGaZnO₄, eV": {"HSE06": 529.41, "r²SCAN": 530.29, "PBEsol": 530.57}, "standard_deviation_of_their_initial_state_shifts_in_PBEsol_eV": 0.22, "slope_of_the_layer's_initial_state_shifts_along_z_in_PBEsol_eV_per_nm": 0.53, "part of the line that is screening by the other layers, in the continuum model, eV": -0.09}], "the_same_atoms_in_the_clean_stack": [{"atom": "O201", "place": "2.8 Å into the amorphous InGaZnO₄ from interface 2", "bonds_angstrom": {"Zn57": 1.972, "Ga12": 1.974, "Ga6": 2.03, "Zn51": 2.108}, "iao_charge": -1.05, "O 1s shift, eV": {"HSE06": -0.16, "r²SCAN": -0.13, "PBEsol": -0.11}, "parts_of_PBEsol's_shift_eV": {"initial_state": -0.16, "final_state": 0.05}}, {"atom": "In34", "place": "0.7 Å into the amorphous SiO₂ from interface 2", "bonds_angstrom": {"O210": 2.009, "O92": 2.117, "O199": 2.229, "O185": 2.262, "O180": 2.285, "O103": 2.451}, "iao_charge": 1.3, "In 3d shift, eV": {"HSE06": 1.09, "r²SCAN": 1.04, "PBEsol": 0.94}, "parts_of_PBEsol's_shift_eV": {"initial_state": 0.71, "final_state": 0.23}}, {"atom": "O213", "place": "0.8 Å into the amorphous InGaZnO₄ from interface 2", "bonds_angstrom": {"Si153": 1.616, "In29": 2.091}, "bond_angles_degrees": [125], "iao_charge": -0.89, "O 1s shift, eV": {"HSE06": 0.42, "r²SCAN": 0.42, "PBEsol": 0.34}, "parts_of_PBEsol's_shift_eV": {"initial_state": -0.38, "final_state": 0.72}}], "with_the_defect": [{"charge": "+3", "net_spin_moment_mu_B": 0, "Fermi levels at which our DFT code's HSE06 has it lowest of the charges that stayed at the defect, in eV over the valence edge of amorphous InGaZnO₄ where that layer comes nearest, in a gap of 2.62 eV": [0.0, 2.62], "place": "1.7 Å into the amorphous InGaZnO₄ from interface 2", "new_bonds_angstrom": {"Ga3–O119": 1.87, "In23–O88": 2.09, "In29–O211": 2.15, "In34–O88": 2.11, "In39–O88": 2.12, "Zn46–O73": 2.22, "O201–H246": 0.96}, "broken_bonds_angstrom": {"Ga3–O88": 4.75, "Ga6–O201": 2.44, "Ga7–O68": 3.36, "Ga12–O201": 2.85, "In29–O119": 4.01, "In29–O122": 3.54, "In33–O115": 2.7, "In35–O119": 3.03, "In40–O88": 5.64, "Zn59–O117": 3.09, "Zn60–O88": 3.9}, "atoms_with_a_hole": [{"atom": "O201", "which": "bonded to the added H", "place": "2.5 Å into the amorphous InGaZnO₄ from interface 2", "bonds_angstrom": {"H246": 0.962, "Zn51": 1.985, "Zn57": 2.032}, "bond_angles_degrees": [88, 106, 108], "iao_charge": -0.99, "O 1s shift, eV": {"HSE06": 2.16, "r²SCAN": 2.15, "PBEsol": 1.94}, "parts_of_PBEsol's_shift_eV": {"initial_state": 1.25, "final_state": 0.69}, "change_eV": {"HSE06": 2.32, "r²SCAN": 2.28, "PBEsol": 2.05}, "parts_of_PBEsol's_change_eV": {"initial_state": 1.41, "final_state": 0.64}}, {"atom": "In34", "which": "3.8 Å from the defect's centre", "place": "0.8 Å into the amorphous SiO₂ from interface 2", "bonds_angstrom": {"O210": 1.986, "O88": 2.113, "O199": 2.196, "O180": 2.319, "O185": 2.424, "O103": 2.478}, "iao_charge": 1.31, "In 3d shift, eV": {"HSE06": 1.89, "r²SCAN": 1.85, "PBEsol": 1.71}, "parts_of_PBEsol's_shift_eV": {"initial_state": 1.51, "final_state": 0.2}, "change_eV": {"HSE06": 0.8, "r²SCAN": 0.81, "PBEsol": 0.77}, "parts_of_PBEsol's_change_eV": {"initial_state": 0.8, "final_state": -0.03}}, {"atom": "O213", "which": "3.0 Å from the defect's centre", "place": "0.6 Å into the amorphous InGaZnO₄ from interface 2", "bonds_angstrom": {"Si153": 1.638, "In29": 2.068, "Ga6": 2.238}, "bond_angles_degrees": [92, 129, 139], "iao_charge": -0.87, "O 1s shift, eV": {"HSE06": 1.51, "r²SCAN": 1.48, "PBEsol": 1.33}, "parts_of_PBEsol's_shift_eV": {"initial_state": 0.63, "final_state": 0.7}, "change_eV": {"HSE06": 1.09, "r²SCAN": 1.05, "PBEsol": 0.99}, "parts_of_PBEsol's_change_eV": {"initial_state": 1.01, "final_state": -0.02}}], "near_atoms_angstrom": {"H246": [0.0, 0.0, 0.0], "O201": [-0.13, 0.48, 0.83], "O180": [0.94, -0.54, -1.81], "O198": [-1.76, -0.32, -1.21], "Zn51": [1.46, 1.63, 1.13], "Si170": [-0.58, -0.26, -2.39], "Zn57": [0.59, -0.76, 2.28], "Ga6": [-2.42, 0.91, 0.1], "O117": [1.42, -2.15, 1.17], "In39": [2.08, -1.95, -0.73], "O213": [-1.36, 2.51, -1.05], "O94": [-0.44, 1.23, -3.03], "O88": [3.26, -0.2, -0.56], "O103": [1.37, 2.55, -1.64], "O204": [-3.13, -0.32, 1.36], "O106": [1.94, 0.55, 2.78], "Si153": [-0.21, 2.63, -2.21], "In34": [2.81, 0.69, -2.42]}, "PBEsol's initial-state changes of the near atoms' lines, with no hole, eV": {"O201 1s": 1.41, "O180 1s": 0.83, "O198 1s": 0.84, "Zn51 2p": 0.39, "Si170 2p": 0.77, "Zn57 2p": 0.57, "Ga6 2p": 0.78, "O117 1s": -0.01, "In39 3d": 0.49, "O213 1s": 1.01, "O94 1s": 0.86, "O88 1s": 0.85, "O103 1s": 0.78, "O204 1s": 0.51, "O106 1s": 0.81, "Si153 2p": 0.97}}], "agreement_of_the_functionals_on_the_changes": {"margin": 0.1, "all methods": {"on_each_atom's_sign": {"agree": 3, "disagree": 0}, "on_each_pair's_order": {"agree": 3, "disagree": 0}}, "r²SCAN against HSE06": {"on_each_atom's_sign": {"agree": 3, "disagree": 0}, "on_each_pair's_order": {"agree": 3, "disagree": 0}, "mean_difference": -0.0233, "mean_absolute_difference_as_percent_of_the_mean_size": 2.1, "mean_absolute_difference_in_changes_between_atoms_as_percent_of_their_mean_size": 3.3}, "PBEsol against HSE06": {"on_each_atom's_sign": {"agree": 3, "disagree": 0}, "on_each_pair's_order": {"agree": 3, "disagree": 0}, "mean_difference": -0.133, "mean_absolute_difference_as_percent_of_the_mean_size": 9.5, "mean_absolute_difference_in_changes_between_atoms_as_percent_of_their_mean_size": 15.8}}, "median minutes for one hole on 32 CPUs, with each functional starting from the last one's orbitals": {"PBEsol": 7.5, "r²SCAN": 6.3, "HSE06": 62.1}, "run_times": ["single points of the ground state in VASP, in PBEsol, then r²SCAN, then HSE06, 2 runs (245 atoms): 3,020 to 4,713 s each on 32 vCPUs (AMD EPYC, Intel Xeon).", "single points with a core hole in VASP, in PBEsol, then r²SCAN, then HSE06, 15 runs (245 atoms): 2,005 to 8,041 s each on 32 vCPUs (AMD EPYC, Intel Xeon).", "single points with a core hole and no empty bands in VASP, from PBEsol's ground state, in PBEsol, then r²SCAN (245 atoms): 470 s on 32 vCPUs (AMD EPYC)."]}